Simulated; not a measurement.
{"material": "amorphous SiO₂/largely crystalline HfO₂ with an oxide layer of 75% Ti and 25% Pm", "family": "dipole layers between amorphous silica and largely crystalline hafnia", "design": {"dopant": "Ti", "codopant": "Pm", "share": 25}, "added_cations_1e14_per_cm2": {"Pm": 1.81, "Ti": 5.44}, "method": "Learned potentials made this structure. NEP89 quenched the two films, and PET-MAD relaxed them, and then, with every mass set to 25 u, melted the middle of the stack at 5000 K, held it at 3200 K for 4.5 ps, cooled it to 1400 K in 9 ps and then to 100 K, and relaxed it. r²SCAN in our DFT code at 500 eV (PAW, Γ point, dipole correction) then relaxed it for up to 12 steps, towards 0.12 eV/Å. Atoms tagged 0 stayed where the potentials put them, and those tagged 2 moved as one body. The undoped stacks' and crystalline oxides' values were calculated beforehand in our DFT code, with the same PAW files. A threshold shift is the vacuum step of a blank, which is the same stack with a layer of HfO₂, less this stack's. The learned potential is poor for open 4f shells, so it melted La in place of Pm, and only the DFT relaxation tells the two apart. There Pm is trivalent, with its 4f electrons held in the core, so their levels are left out of the gap.", "check_against_measurements": "This method missed its check: for six elements, differences between mean shifts were 0.32 V off, where 0.25 was allowed and predicting no change gives 0.44. That supports a large change's direction, and not its size. The other quantities are unchecked. No measured shift was compared for Pm. Measured with Ti alone, in other stacks: about +0.25 V for 1 nm of its oxide (Maeng et al., Applied Physics Letters 96, 082905, 2010).", "limits": "There is no silicon channel, gate metal or fixed charge, and the layer was put at the interface by hand. The potentials have no explicit long-range electrostatics. PET-MAD's energies favour large dipoles more than r²SCAN's do, so it probably exaggerates differences between layers. The slab's free faces can set its gap. The melt's height is fixed by an assumed volume for each oxide, which the added thickness mostly repeats.", "note": "This is one small glass. Its step scatters from glass to glass by 0.6 to 1.2 V, depending on the layer, so only the mean of many is a prediction. A state's shares are as our DFT code divides it among the atoms, and another division would give other shares.", "caution": "Some of these results are doubtful; see the notes after them.", "zero_of_the_shifts": "The blank only adds HfO₂ to HfO₂, which should shift nothing, yet its vacuum step lies 0.26 ± 0.05 V from that of the stack with no layer, for an unknown cause. So the zero of these shifts is unsure by about that much, and those from the blank were mostly more negative than the measured ones. This layer's mean shift is negative from the blank and positive from the stack with no layer, so the calculation doesn't show which way it moves a threshold.", "threshold_shift_of_all_cells_V": {"mean": -0.133, "standard_error": 0.073, "cells": 127, "mean_from_the_stack_with_no_layer": 0.135}, "r2SCAN": {"vacuum_step_hafnia_less_silica_eV": -1.66, "slab_gap_eV": 3.05, "highest_filled_state_shares": {"O": 0.94, "Si": 0.01, "Hf": 0.02, "Ti": 0.0, "Pm": 0.02}, "lowest_empty_state_shares": {"O": 0.17, "Si": 0.0, "Hf": 0.02, "Ti": 0.8, "Pm": 0.0}, "threshold_shift_V": 0.277, "largest_force_left_eV_per_angstrom": 0.093, "dopants": {"Pm": {"effective_coordination_number": 5.83, "oxygen_bond_angstrom": 2.4, "share_of_its_oxygens_on_Si": 0.17, "share_of_its_oxygens_on_Hf": 0.5}, "Ti": {"effective_coordination_number": 3.98, "oxygen_bond_angstrom": 1.847, "share_of_its_oxygens_on_Si": 0.36, "share_of_its_oxygens_on_Hf": 0.41}}, "Si_O_Si_bridges": 43, "oxygens_on_one_Si": 10, "O_O_bonds": 0}, "structure_from_the_learned_potentials": {"cell_angstrom": [10.5, 10.5, 29.0], "elements": "O O O O O O O O Si O Si O O O Si O Si O O Si O Si O O Si Si Si O O O Si O O O Si O Si O O O Si O O O O O O O O Si Si Si Si O Si O O O O Si O O Si O Si O Si O O O Si Si Hf O O Hf Hf O O O O Hf O O O O O Hf O Hf O O O O Hf O O Hf O Hf O Hf O O O O O O Hf O O O O Hf Hf Hf O Hf O O Hf O O O Hf O Hf O O O Hf Hf O O Hf O Hf O O O Hf O Hf O O O O Ti O O O Ti O Pm O O Ti O O Pm O O Ti O Ti O Ti", "tags": "00101010110110110010100000011110010101010110100010100010111100111010101121212222121221211112112121121212221122221211212211212212212211211112121111111111111111111111111", "positions_angstrom": [[5.346, 7.885, 5.502], [6.791, 5.822, 5.903], [7.74, 9.816, 10.229], [0.037, 2.566, 6.718], [6.288, 5.887, 12.36], [3.437, 4.273, 8.137], [8.798, 5.308, 12.211], [1.665, 0.792, 5.75], [2.875, 9.58, 12.877], [7.529, 1.838, 10.328], [1.586, 2.216, 6.512], [7.321, 4.852, 10.022], [1.632, 10.034, 9.902], [2.336, 8.826, 7.248], [8.146, 0.632, 9.434], [1.752, 3.532, 9.888], [7.77, 0.373, 6.351], [4.191, 5.452, 5.878], [7.168, 3.43, 12.321], [1.474, 7.513, 7.725], [5.409, 1.647, 12.039], [8.383, 5.905, 6.172], [7.542, 0.557, 7.946], [5.347, 9.317, 7.698], [9.937, 8.491, 5.962], [5.214, 8.133, 8.813], [2.143, 9.734, 5.887], [0.697, 4.339, 12.072], [4.028, 9.229, 14.024], [3.935, 8.595, 9.663], [0.358, 0.323, 10.537], [5.153, 6.782, 7.898], [8.458, 3.424, 8.037], [2.913, 2.871, 12.17], [2.932, 2.97, 8.952], [3.298, 0.33, 11.96], [5.375, 6.476, 6.301], [8.097, 8.002, 12.034], [8.534, 5.994, 7.797], [10.201, 9.789, 11.594], [9.028, 3.075, 6.54], [5.838, 9.233, 12.114], [9.867, 5.08, 9.839], [8.937, 9.77, 6.052], [0.181, 6.936, 11.798], [9.098, 7.178, 5.425], [3.725, 9.862, 5.446], [1.899, 6.135, 6.945], [9.775, 0.698, 9.386], [8.52, 4.809, 8.908], [3.69, 9.193, 15.658], [2.922, 4.879, 6.706], [5.168, 9.394, 6.07], [10.449, 7.977, 7.417], [6.959, 8.714, 11.089], [0.84, 8.941, 5.183], [6.354, 7.797, 9.898], [0.703, 1.679, 11.362], [9.695, 8.862, 14.366], [1.48, 3.102, 11.423], [6.382, 10.398, 5.637], [2.355, 1.893, 7.898], [2.423, 8.623, 10.185], [3.958, 2.134, 9.915], [7.006, 1.914, 11.866], [8.192, 1.866, 5.843], [3.909, 1.754, 11.513], [2.261, 3.598, 5.914], [1.684, 7.43, 9.337], [8.988, 4.465, 5.688], [10.185, 5.439, 11.415], [7.336, 4.896, 11.666], [3.923, 2.367, 23.392], [7.389, 8.499, 17.696], [2.634, 4.12, 23.762], [6.388, 6.708, 14.16], [1.257, 4.119, 22.292], [0.135, 9.369, 21.995], [7.915, 5.862, 21.801], [7.91, 9.364, 21.801], [4.154, 2.616, 17.607], [3.92, 9.367, 23.392], [10.163, 8.53, 16.75], [5.388, 5.868, 21.994], [5.074, 7.617, 23.813], [6.682, 4.144, 20.151], [2.661, 9.367, 21.809], [5.435, 4.156, 18.429], [1.641, 2.438, 18.048], [0.136, 4.061, 18.449], [9.191, 4.24, 19.823], [7.879, 7.616, 23.753], [9.188, 7.554, 19.952], [9.484, 6.043, 17.961], [1.257, 7.62, 22.294], [9.667, 9.733, 19.02], [2.629, 0.617, 23.763], [3.338, 9.511, 19.765], [4.092, 0.876, 19.792], [3.925, 5.867, 23.39], [8.175, 0.088, 16.266], [6.508, 4.118, 22.287], [4.139, 5.742, 17.85], [10.32, 7.62, 23.817], [5.076, 4.118, 23.814], [2.631, 7.62, 23.765], [1.43, 7.402, 20.205], [4.04, 4.129, 19.887], [9.168, 9.367, 23.384], [2.665, 5.871, 21.808], [0.138, 2.369, 21.996], [5.384, 9.369, 21.997], [6.671, 5.782, 18.127], [9.17, 2.368, 23.385], [5.435, 7.505, 18.196], [0.506, 0.526, 18.381], [5.071, 0.618, 23.816], [2.919, 2.417, 19.727], [7.878, 0.62, 23.75], [10.318, 0.618, 23.814], [0.211, 7.742, 18.633], [7.195, 0.612, 20.0], [7.881, 4.12, 23.762], [6.661, 7.525, 20.125], [6.501, 0.619, 22.284], [7.912, 2.376, 21.801], [7.837, 9.193, 19.646], [0.14, 5.87, 22.001], [10.322, 4.116, 23.816], [9.695, 2.056, 18.731], [1.255, 0.619, 22.292], [9.17, 5.866, 23.387], [0.464, 6.122, 15.228], [0.97, 0.526, 16.342], [6.504, 7.619, 22.284], [4.745, 6.072, 14.869], [2.8, 5.852, 19.632], [4.814, 8.377, 16.456], [10.012, 3.921, 16.553], [2.663, 2.365, 21.81], [8.047, 5.908, 19.631], [5.385, 2.369, 21.996], [7.986, 2.485, 19.67], [1.474, 4.099, 20.128], [1.558, 9.881, 13.765], [2.53, 8.405, 11.804], [6.826, 2.687, 18.042], [9.789, 8.361, 12.548], [2.281, 8.361, 15.787], [5.217, 9.438, 18.831], [1.812, 9.316, 18.459], [0.765, 9.424, 15.398], [7.642, 0.789, 12.842], [5.88, 0.636, 17.257], [2.557, 3.221, 15.396], [3.584, 0.207, 16.28], [8.345, 8.936, 16.039], [7.924, 6.07, 15.216], [6.96, 8.679, 14.65], [2.702, 5.635, 15.753], [1.463, 5.818, 18.088], [3.967, 7.52, 19.681], [2.699, 1.95, 16.494], [5.718, 0.739, 14.918], [9.533, 5.578, 16.037], [1.505, 0.788, 20.147], [6.364, 10.228, 13.692]]}, "structure_after_r2SCAN": {"cell_angstrom": [10.5, 10.5, 29.0], "elements": "O O O O O O O O Si O Si O O O Si O Si O O Si O Si O O Si Si Si O O O Si O O O Si O Si O O O Si O O O O O O O O Si Si Si Si O Si O O O O Si O O Si O Si O Si O O O Si Si Hf O O Hf Hf O O O O Hf O O O O O Hf O Hf O O O O Hf O O Hf O Hf O Hf O O O O O O Hf O O O O Hf Hf Hf O Hf O O Hf O O O Hf O Hf O O O Hf Hf O O Hf O Hf O O O Hf O Hf O O O O Ti O O O Ti O Pm O O Ti O O Pm O O Ti O Ti O Ti", "tags": "00101010110110110010100000011110010101010110100010100010111100111010101121212222121221211112112121121212221122221211212211212212212211211112121111111111111111111111111", "positions_angstrom": [[5.346, 7.885, 5.502], [6.791, 5.822, 5.903], [7.739, 9.875, 10.226], [0.037, 2.566, 6.718], [6.211, 6.002, 12.31], [3.437, 4.273, 8.137], [8.739, 5.235, 12.215], [1.665, 0.792, 5.75], [2.85, 9.425, 12.781], [7.591, 1.898, 10.332], [1.586, 2.216, 6.512], [7.303, 4.919, 10.001], [1.646, 10.01, 9.813], [2.336, 8.826, 7.248], [8.163, 0.676, 9.422], [1.776, 3.531, 9.918], [7.77, 0.373, 6.351], [4.191, 5.452, 5.878], [6.939, 3.505, 12.261], [1.474, 7.513, 7.725], [5.421, 1.536, 11.958], [8.383, 5.905, 6.172], [7.542, 0.557, 7.946], [5.347, 9.317, 7.698], [9.937, 8.491, 5.962], [5.214, 8.133, 8.813], [2.143, 9.734, 5.887], [0.621, 4.182, 12.108], [3.95, 8.8, 13.838], [3.94, 8.585, 9.66], [0.366, 0.268, 10.469], [5.153, 6.782, 7.898], [8.458, 3.424, 8.037], [2.918, 2.768, 12.17], [2.932, 2.97, 8.952], [3.31, 0.222, 11.952], [5.375, 6.476, 6.301], [8.139, 7.929, 11.853], [8.534, 5.994, 7.797], [10.224, 9.704, 11.498], [9.028, 3.075, 6.54], [5.897, 9.278, 12.07], [9.862, 4.986, 9.848], [8.937, 9.77, 6.052], [0.21, 6.781, 11.782], [9.098, 7.178, 5.425], [3.725, 9.862, 5.446], [1.899, 6.135, 6.945], [9.789, 0.698, 9.334], [8.52, 4.809, 8.908], [3.552, 8.696, 15.437], [2.922, 4.879, 6.706], [5.168, 9.394, 6.07], [10.449, 7.977, 7.417], [6.985, 8.726, 11.031], [0.84, 8.941, 5.183], [6.38, 7.812, 9.855], [0.735, 1.59, 11.323], [9.603, 8.69, 14.218], [1.487, 3.018, 11.423], [6.382, 10.398, 5.637], [2.355, 1.893, 7.898], [2.41, 8.594, 10.111], [3.938, 2.087, 9.9], [6.982, 1.97, 11.841], [8.192, 1.866, 5.843], [3.906, 1.657, 11.485], [2.261, 3.598, 5.914], [1.678, 7.381, 9.316], [8.988, 4.465, 5.688], [10.142, 5.305, 11.434], [7.245, 4.966, 11.647], [3.618, 1.887, 23.104], [7.176, 8.028, 17.476], [2.329, 3.64, 23.474], [5.907, 6.627, 14.168], [0.952, 3.639, 22.004], [-0.17, 8.889, 21.707], [7.61, 5.382, 21.513], [7.604, 8.884, 21.512], [3.894, 2.096, 17.388], [3.614, 8.887, 23.104], [9.983, 8.331, 16.604], [5.083, 5.388, 21.706], [4.769, 7.137, 23.525], [6.393, 3.669, 19.87], [2.356, 8.887, 21.521], [5.146, 3.692, 18.153], [1.374, 1.985, 17.783], [-0.141, 3.568, 18.115], [8.901, 3.78, 19.473], [7.574, 7.136, 23.465], [8.911, 7.074, 19.731], [9.183, 5.68, 17.67], [0.952, 7.14, 22.006], [9.434, 9.269, 18.898], [2.324, 0.137, 23.475], [3.056, 9.027, 19.48], [3.817, 0.391, 19.581], [3.62, 5.387, 23.102], [7.872, -0.201, 16.309], [6.203, 3.639, 21.999], [3.843, 5.286, 17.548], [10.015, 7.14, 23.529], [4.77, 3.638, 23.526], [2.326, 7.14, 23.477], [1.148, 6.919, 19.911], [3.749, 3.66, 19.603], [8.863, 8.887, 23.096], [2.36, 5.391, 21.52], [-0.168, 1.889, 21.708], [5.079, 8.889, 21.709], [6.387, 5.305, 17.863], [8.865, 1.888, 23.097], [5.163, 7.019, 17.947], [0.213, 0.042, 18.105], [4.766, 0.138, 23.528], [2.638, 1.934, 19.46], [7.573, 0.14, 23.461], [10.013, 0.138, 23.525], [-0.093, 7.298, 18.387], [6.88, 0.143, 19.669], [7.576, 3.64, 23.474], [6.366, 7.08, 19.831], [6.196, 0.139, 21.996], [7.607, 1.896, 21.513], [7.592, 8.738, 19.39], [-0.165, 5.39, 21.712], [10.017, 3.637, 23.527], [9.422, 1.584, 18.449], [0.95, 0.139, 22.004], [8.864, 5.386, 23.099], [0.082, 5.823, 15.069], [0.794, 0.194, 16.111], [6.199, 7.139, 21.995], [4.297, 5.657, 14.557], [2.5, 5.366, 19.342], [4.751, 7.799, 16.058], [9.604, 3.52, 16.279], [2.358, 1.885, 21.522], [7.77, 5.449, 19.35], [5.08, 1.889, 21.708], [7.705, 2.017, 19.371], [1.179, 3.628, 19.846], [1.555, 9.711, 13.707], [2.446, 8.301, 11.7], [6.54, 2.241, 17.767], [9.796, 8.239, 12.403], [2.132, 7.87, 15.551], [4.841, 8.966, 18.423], [1.555, 8.856, 18.185], [0.656, 9.068, 15.213], [7.678, 0.928, 12.872], [5.556, 0.262, 17.09], [2.281, 2.878, 15.265], [3.415, -0.323, 16.108], [8.133, 8.671, 15.924], [7.492, 5.905, 15.103], [6.871, 8.568, 14.5], [2.35, 5.252, 15.541], [1.183, 5.31, 17.785], [3.692, 7.028, 19.417], [2.448, 1.503, 16.24], [5.511, 0.571, 14.789], [9.132, 5.198, 15.776], [1.207, 0.325, 19.858], [6.449, 10.235, 13.622]]}, "notes_on_the_results": {"known_limit": "Where our DFT code holds a lanthanide's 4f shell in the core, it uses pslibrary's PAW files with an added f projector. That projector was set by agreement with VASP, so a repeat in VASP isn't wholly independent. "}, "run_times": ["melt and quench of 2 cells with the learned potential PET-MAD, 64 runs (167 atoms): 2,032 to 8,424 s each on 4 vCPUs (AMD EPYC, Intel Xeon).", "r²SCAN relaxation in our DFT code, 128 runs (167 atoms): 123 to 1,285 s each on 16 vCPUs (AMD EPYC, Intel Xeon).", "HSE06 single point in our DFT code, 4 runs (167 atoms): 502 to 1,219 s each on 16 vCPUs (AMD EPYC, Intel Xeon)."]}